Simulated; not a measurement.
{"formula": "C10H12ClNO3S", "space_group": "P-1", "property": "effective masses", "method": {"name": "r²SCAN+rVV10 without spin–orbit coupling or phonons, as the bare bands' conductivity masses, averaged over each edge's carriers at 300 K", "program": "The DFT code and BoltzTraP2 26.3.1"}, "notes": ["A carrier's mass is the harmonic mean over directions.", "The distance to the next band is the least at one k-point, among the states within 0.1 eV of the edge.", "A density-of-states mass gives the effective density of states at 300 K, and can lie under the conductivity mass where a band isn't parabolic.", "Coordinates of k are in the reciprocal axes of the conventional cell.", "The remaining notes are on the crystal's structure and ground state.", "In a crystal of molecules, the gap in r²SCAN+rVV10 was typically 35 to 45% narrower than by G₀W₀ in our tests."], "caution": "Some of these results are doubtful; see the notes after them.", "values": {"electron_mass_mₑ": 4.7, "electron_masses_by_direction_mₑ": {"at 6° from [110]": 2.3, "at 16° from [1−1−1]": 7.4, "at 15° from the normal to the ab plane": 16}, "electron_density_of_states_mass_mₑ": 5.5, "effective_density_of_conduction_states_at_300_K_per_cm3": 3.2e+20, "conduction_bottom_at": "zone-boundary point k = (0, 0.5, 0)", "distance_to_the_next_conduction_band_eV": 0.19, "hole_mass_mₑ": 15, "hole_masses_by_direction_mₑ": {"at 15° from the normal to the ac plane": 9.9, "at 13° from c": 16, "at 18° from a": 32}, "hole_density_of_states_mass_mₑ": 10, "effective_density_of_valence_states_at_300_K_per_cm3": 8.1e+20, "valence_top_at": "near k = (0.43, −0.35, 0)", "distance_to_the_next_valence_band_eV": 0.01}, "structure": {"cell": {"a": 8.127, "b": 8.633, "c": 8.852, "alpha": 92.37, "beta": 103.71, "gamma": 110.18}, "sites": [["C", "2i", -0.0077, 0.0208, 0.2145], ["C", "2i", 0.0279, 0.2242, 0.4279], ["C", "2i", 0.1041, 0.1553, 0.3295], ["C", "2i", 0.1584, 0.8423, 0.5895], ["C", "2i", 0.1936, 0.0451, 0.8023], ["C", "2i", 0.2118, 0.6887, 0.2008], ["C", "2i", 0.2682, 0.9764, 0.7042], ["C", "2i", 0.2933, 0.4499, 0.1335], ["C", "2i", 0.3148, 0.6704, 0.955], ["C", "2i", 0.336, 0.6331, 0.1232], ["H", "2i", 0.0519, 0.9692, 0.1381], ["H", "2i", 0.0717, 0.6391, 0.1276], ["H", "2i", 0.217, 0.7882, 0.514], ["H", "2i", 0.1733, 0.6121, 0.886], ["H", "2i", 0.277, 0.1483, 0.8936], ["H", "2i", 0.2141, 0.6472, 0.3157], ["H", "2i", 0.2573, 0.8243, 0.216], ["H", "2i", 0.3562, 0.8046, 0.9534], ["H", "2i", 0.4133, 0.0244, 0.7167], ["H", "2i", 0.3986, 0.6264, 0.8978], ["H", "2i", 0.4446, 0.5208, 0.3673], ["H", "2i", 0.4771, 0.698, 0.1926], ["O", "2i", 0.196, 0.3367, 0.0297], ["O", "2i", 0.3686, 0.1295, 0.2281], ["O", "2i", 0.4482, 0.2704, 0.4986], ["N", "2i", 0.3749, 0.4213, 0.2813], ["S", "2i", 0.3376, 0.2351, 0.3383], ["Cl", "2i", 0.1579, 0.3933, 0.571]], "relaxed_in": "r²SCAN+rVV10", "starting_structure": "a measured one from the Crystallography Open Database"}, "ground_state": {"method": "r²SCAN+rVV10", "program": "dft", "energy_above_hull_meV_per_atom": 245, "magnetic_order": "none"}, "notes_on_the_results": {"notes": ["HSE06 puts the valence top at zone-boundary point k = (0.5, −0.5, 0), so the holes' masses may differ from these.", "The remaining notes are on the crystal's structure and ground state.", "Its volume ends 7% smaller than in the measured structure from which it began. The calculation leaves out thermal and zero-point expansion."], "on_the_method": {"known_error": "We have no test on crystals of molecules or on bands as narrow as its electrons' and holes', whose masses depend strongly on the functional, and whose real carriers often hop as small polarons."}}, "run_times": {"this_property": ["r²SCAN+rVV10 single point with band energies, 6 runs (56 atoms, 18 k-points): from 10 s (bands at 49 k-points) to 89 s (bands at 320 k-points) on 16 vCPUs, summing to 3.1 min.", "BoltzTraP2, band interpolation and Boltzmann transport (56 atoms, 7 bands, 366 irreducible k-points): 4 s on 4 vCPUs (AMD EPYC).", "Together these used 50 vCPU-minutes."]}}